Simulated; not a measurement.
{"formula": "RhPdCuZn", "space_group": "F-43m", "property": "relaxed structure and formation energy", "method": {"name": "r²SCAN", "program": "dft", "known_error": "On alloys and other crystals with few anions or none in our tests, it missed measured formation enthalpies by 0.05 eV per atom and volumes by 1.5% on average. Its competing phases and elements may have used any of our builds. Put on one zero, their energies agreed within 0.13 meV per atom in nine of ten, but about one magnetic run in fifty ended in another state."}, "notes": ["A learned potential took the relaxation's first steps, and DFT finished it. No distortion of lower symmetry was looked for, except any that an order of spins or orbitals brings, so the crystal may be unstable against one.", "The hull is built from a list of measured and predicted phases of these elements, in the same method. Most of those were relaxed by a learned potential and then loosely by DFT, which in a few left the potential's cell as it was.", "In our tests the cohesive energies of 22 transition metals missed by 0.4 eV per atom on average, and a compound carries its elements' errors in proportion.", "The states at the Fermi level are averaged over about 0.1 eV.", "Our list of phases has no other structure of this formula, so none was compared."], "values": {"formation_energy_eV_per_atom": -0.258, "energy_above_hull_meV_per_atom": 72, "cohesive_energy_eV_per_atom": 3.98, "band_gap_eV": 0.0, "states_at_fermi_level_per_eV_per_atom": 0.86, "unenhanced_sommerfeld_coefficient_mJ_per_K2_per_mol_of_atoms": 2.02, "density_g_per_cm3": 10.58, "volume_Å3_per_atom": 13.27, "magnetic_order": "none", "dimensions_of_bonding": 3, "is_polar": false, "nearest_neighbours_Å": {"Pd–Cu": 2.58, "Pd–Zn": 2.58, "Rh–Cu": 2.58}, "neighbours": {"Rh": "4 Cu at 2.58 Å, 4 Zn at 2.58 Å and 6 Pd at 2.98 Å", "Pd": "4 Cu at 2.58 Å, 4 Zn at 2.58 Å and 6 Rh at 2.98 Å", "Cu": "4 Pd at 2.58 Å, 4 Rh at 2.58 Å and 6 Zn at 2.98 Å", "Zn": "4 Pd at 2.58 Å, 4 Rh at 2.58 Å and 6 Cu at 2.98 Å"}, "lowest_mixture_of_other_formulas": [{"formula": "RhPdZn2", "space_group": "P4/mmm", "share_of_atoms": 0.429, "formation_energy_eV_per_atom": -0.563, "structure_is_from": "OQMD"}, {"formula": "PdCu3", "space_group": "P4/mmm", "share_of_atoms": 0.286, "formation_energy_eV_per_atom": -0.102, "structure_is_from": "the Materials Project"}, {"formula": "Pd2CuZn", "space_group": "Fm-3m", "share_of_atoms": 0.143, "formation_energy_eV_per_atom": -0.421, "structure_is_from": "the Materials Project"}, {"formula": "Rh", "share_of_atoms": 0.143}], "energy_above_that_mixture_meV_per_atom": 72}, "structure": {"cell": {"a": 5.966}, "sites": [["Rh", "4a", 0, 0, 0], ["Pd", "4b", 0.5, 0.5, 0.5], ["Cu", "4c", 0.25, 0.25, 0.25], ["Zn", "4d", 0.75, 0.75, 0.75]], "relaxed_in": "r²SCAN", "before_relaxation": {"source": "a calculated one from the Alexandria database", "space_group": "F-43m", "cell": {"a": 6.051}, "sites": [["Rh", "4a", 0, 0, 0], ["Pd", "4b", 0.5, 0.5, 0.5], ["Cu", "4c", 0.25, 0.25, 0.25], ["Zn", "4d", 0.75, 0.75, 0.75]]}}, "notes_on_the_results": {"notes": ["The formation energy is relative to fcc Rh, fcc Pd (ferromagnetic in r²SCAN, unlike the real metal; the moments lower that metal by about 10 meV per Pd atom), fcc Cu and hcp Zn.", "No lower state came from starting with parallel or opposed spins. The first, coarse run had moments, which died in the relaxation."]}, "run_times": {"relaxation_and_ground_state": ["The learned potential PET-MAD, first guess at the structure, which DFT may not use (4 atoms): 13 s on 4 vCPUs (AMD EPYC).", "r²SCAN single point, 8 runs: from 5 s (4 atoms, 9×9×9 k-mesh, light settings) to 21 s (8 atoms, 432 k-points, spin-polarised, light settings) on 4 vCPUs (AMD EPYC), summing to 79 s.", "r²SCAN relaxation, 3 runs (4 atoms): from 14 s (9×9×9 k-mesh, spin-polarised, 2 steps) to 19 s (16×16×16 k-mesh, 4 steps) on 4 vCPUs (AMD EPYC), summing to 48 s.", "r²SCAN single point with band energies (4 atoms, 1,024 k-points, bands at 145 k-points): 13 s on 4 vCPUs (AMD EPYC).", "Together these used 10 vCPU-minutes."]}}